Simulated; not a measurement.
{"formula": "Cu4OF6", "space_group": "P1", "property": "relaxed structure and formation energy", "method": {"name": "r²SCAN", "program": "dft", "known_error": "On oxides and halides in our tests, it missed measured formation enthalpies by 0.07 eV per atom and volumes by 1% on average. Its competing phases and elements may have used any of our builds. Put on one zero, their energies agreed within 0.13 meV per atom in nine of ten, but about one magnetic run in fifty ended in another state."}, "notes": ["A learned potential took the relaxation's first steps, and DFT finished it. No distortion of lower symmetry was looked for, except any that an order of spins or orbitals brings, so the crystal may be unstable against one.", "The hull is built from a list of measured and predicted phases of these elements, in the same method. Most of those were relaxed by a learned potential and then loosely by DFT, which in a few left the potential's cell as it was.", "In our tests the cohesive energies of 22 transition metals missed by 0.4 eV per atom on average, and a compound carries its elements' errors in proportion.", "A label such as Cu1 counts that element's sites, in the structure's order.", "The formation energy is relative to fcc Cu, O₂ molecules and F₂ molecules.", "r²SCAN can choose the wrong magnetic order, or give one to a crystal that really has none."], "caution": "Some of these results are doubtful; see the notes after them.", "structure": {"cell": {"a": 5.395, "b": 6.784, "c": 6.818, "alpha": 90.59, "beta": 94.88, "gamma": 94.71}, "sites": [["Cu", "1a", 0, 0, 0], ["Cu", "1a", 0.0329, 0.0068, 0.4945], ["Cu", "1a", 0.1455, 0.5203, 0.5119], ["Cu", "1a", 0.2096, 0.514, 0.0129], ["Cu", "1a", 0.4998, 0.2643, 0.7381], ["Cu", "1a", 0.5323, 0.7576, 0.7441], ["Cu", "1a", 0.6441, 0.7761, 0.2584], ["Cu", "1a", 0.7122, 0.2758, 0.2537], ["O", "1a", 0.3405, 0.5065, 0.762], ["O", "1a", 0.8442, 0.0241, 0.2426], ["F", "1a", 0.0307, 0.5308, 0.2398], ["F", "1a", 0.1566, 0.984, 0.7608], ["F", "1a", 0.2137, 0.2333, 0.0487], ["F", "1a", 0.3114, 0.2095, 0.4835], ["F", "1a", 0.3413, 0.772, 0.488], ["F", "1a", 0.3564, 0.7908, 0.0621], ["F", "1a", 0.5297, 0.5026, 0.2694], ["F", "1a", 0.6568, 0.024, 0.7206], ["F", "1a", 0.7087, 0.3081, 0.9734], ["F", "1a", 0.8134, 0.7448, 0.9448], ["F", "1a", 0.8413, 0.7509, 0.509], ["F", "1a", 0.8552, 0.325, 0.5303]], "relaxed_in": "r²SCAN", "before_relaxation": {"source": "a calculated one from the Materials Project", "space_group": "P4_2/nmc", "origin_choice": 2, "cell": {"a": 6.866, "c": 5.142}, "sites": [["Cu", "8g", 0.25, 0.5062, 0.0646], ["O", "2a", 0.75, 0.25, 0.75], ["F", "4d", 0.25, 0.25, 0.4248], ["F", "8f", 0.5391, 0.4609, 0.25]]}}, "values": {"formation_energy_eV_per_atom": -1.603, "energy_above_hull_meV_per_atom": 40, "cohesive_energy_eV_per_atom": 3.76, "band_gap_eV": 1.27, "gap_is_direct": true, "least_direct_gap_eV": 1.27, "density_g_per_cm3": 5.15, "volume_Å3_per_atom": 11.26, "magnetic_order": "ferrimagnetic", "kind_of_order_is_decided_in_this_method": true, "net_moment_μB_per_formula_unit": 1.0, "dimensions_of_bonding": 3, "is_polar": true, "nearest_neighbours_Å": {"Cu–F": 1.89, "Cu–O": 1.91}, "neighbours": {"Cu1 and Cu5": "6 F (3 at 1.89 to 1.95 and 3 at 2.49 to 2.72 Å) and 1 O at 1.93 Å", "Cu2 and Cu6": "6 F (3 at 1.89 to 1.96 and 3 at 2.40 to 2.66 Å) and 1 O at 1.93 Å", "Cu3 and Cu7": "5 F (3 at 1.91 to 1.98 and 2 at 2.36 to 2.41 Å) and 1 O at 1.93 Å [1 more F at 2.77 to 2.78 Å]", "Cu4 and Cu8": "5 F (3 at 1.90 to 1.99, 1 at 2.35 to 2.36 and 1 at 2.76 to 2.79 Å) and 1 O at 1.91 Å [1 more F at 2.91 to 2.93 Å]", "O1 and O2": "4 Cu at 1.91 to 1.93 Å", "F1 and F7": "3 Cu (2 at 1.90 to 1.91 and 1 at 2.35 to 2.36 Å, the nearest two 129 to 130° apart)", "F2, F6 and F12": "4 Cu (2 at 1.89 to 1.99 and 2 at 2.45 to 2.65 Å, the nearest two 105 to 132° apart)", "F3 and F9": "3 Cu (2 at 1.89 to 1.92 and 1 at 2.71 to 2.72 Å, the nearest two 139 to 142° apart)", "F4 and F10": "4 Cu (2 at 1.95 to 1.96, 1 at 2.37 to 2.41 and 1 at 2.76 to 2.79 Å, the nearest two 113° apart)", "F5 and F11": "4 Cu (2 at 1.95 to 1.96 and 2 at 2.36 to 2.41 Å, the nearest two 95° apart)", "F8": "4 Cu (2 at 1.89 to 1.90 and 2 at 2.56 to 2.66 Å, the nearest two 131° apart)"}, "shortest_distances_of_other_pairs_Å": {"Cu–Cu": 2.88}, "lowest_mixture_of_other_formulas": [{"formula": "CuF2", "space_group": "P2_1/c", "share_of_atoms": 0.545, "formation_energy_eV_per_atom": -1.833, "structure_is_from": "the Materials Project"}, {"formula": "Cu2OF2", "space_group": "C2/c", "share_of_atoms": 0.455, "formation_energy_eV_per_atom": -1.414, "structure_is_from": "our own calculations"}], "energy_above_that_mixture_meV_per_atom": 40}, "notes_on_the_results": {"notes": ["The crystal's relaxation moved far from the starting structure.", "The crystal's structure is within 0.1 Å of space group Cc.", "The crystal's relaxation began in space group P4_2/nmc with 22 atoms in the primitive cell, and didn't keep that symmetry.", "Through its 1 O and 5 to 6 F, each Cu shares edges with 4 to 9 Cu, and corners with 3 to 7 Cu.", "Another structure of this formula, one from the Materials Project in space group P4_2/nmc, lies 20 meV per atom above the crystal.", "The band gap is direct, at Γ. Both edges of the gap belong to the minority spin. The conduction bands are as low at a point near k = (0.28, 0, −0.01), to within 0.01 eV. Here k is in the reciprocal axes of the conventional cell.", "Without a U, the gap in r²SCAN of a compound with moments on an open d shell can be several times too narrow."]}, "run_times": {"relaxation_and_ground_state": ["The learned potential PET-MAD, first guess at the structure, which DFT may not use (22 atoms): 18 s on 4 vCPUs (AMD EPYC).", "r²SCAN single point, 23 runs (22 atoms): from 10 s (48 k-points, light settings) to 34 s (48 k-points, spin-polarised, light settings) on 4 vCPUs (AMD EPYC), summing to 9.4 min.", "r²SCAN single point, 24 runs (spin-polarised): from 8 s (44 atoms, 24 k-points, light settings) to 63 s (22 atoms, 160 k-points) on 16 vCPUs (AMD EPYC), summing to 7.2 min.", "r²SCAN relaxation, 11 runs (spin-polarised): from 14 s (22 atoms, 72 k-points, 6 steps) to 2.5 min (22 atoms, 80 k-points, 17 steps) on 16 vCPUs (AMD EPYC), summing to 10 min.", "r²SCAN single point with band energies, 2 runs (22 atoms, 160 k-points, spin-polarised): 65 s (bands at 45 k-points) and 88 s (bands at 157 k-points) on 16 vCPUs (AMD EPYC).", "Together these used 6.0 vCPU-hours."]}}